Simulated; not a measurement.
{"formula": "K4HgAs2", "space_group": "R-3m", "property": "spin–orbit splittings at the band edges", "method": {"name": "r²SCAN with spin–orbit coupling", "program": "dft", "known_error": "In our tests on 11 semiconductors with no atom heavier than tellurium, r²SCAN's split-off energies were typically 5% under the measured ones (in Carrier and Wei, arXiv:cond-mat/0403409), while its gaps are usually too narrow, and its spin splittings have had only one test against measurement (Sakano et al., arXiv:1205.3005)."}, "notes": ["The bands, and so the gap, were made self-consistent with spin–orbit coupling, with no atom moved.", "The crystal has an inversion, which with time reversal keeps every level twofold, so no band's spins are split.", "The remaining notes are on the crystal's structure and ground state.", "Without spin–orbit coupling, a narrow gap in r²SCAN+rVV10 of a compound of Sb, Te, Hg or Tl can be too wide as well as too narrow."], "values": {"r²SCAN_gap_without_the_coupling_eV": 1.14, "r²SCAN_gap_with_the_coupling_eV": 1.12, "valence_top_at": "Γ", "conduction_bottom_at": "Γ", "valence_spin_splitting_meV": 0, "valence_spin_splitting_coefficient_α_eV_Å": 0, "conduction_spin_splitting_meV": 0, "conduction_spin_splitting_coefficient_α_eV_Å": 0}, "structure": {"cell": {"a": 5.7, "c": 27.749}, "sites": [["K", "6c", 0, 0, 0.2073], ["K", "6c", 0, 0, 0.3878], ["Hg", "3a", 0, 0, 0], ["As", "6c", 0, 0, 0.0894]], "relaxed_in": "r²SCAN+rVV10", "starting_structure": "a measured one from the Crystallography Open Database"}, "ground_state": {"method": "r²SCAN+rVV10", "program": "dft", "energy_above_hull_meV_per_atom": 0, "magnetic_order": "none"}, "notes_on_the_results": {"notes": ["Without the coupling, neither edge is a threefold level that lies clear of the other bands, so no split-off energy is given."]}, "run_times": {"this_property": ["r²SCAN single point, 2 runs (7 atoms): 6 s (32 k-points) and 11 s (196 k-points) on 4 vCPUs (AMD EPYC).", "r²SCAN single point with band energies, 3 runs (7 atoms, 32 k-points): from 5 s (bands at 12 k-points) to 13 s (bands at 47 k-points) on 4 vCPUs (AMD EPYC), summing to 26 s.", "r²SCAN+SOC single point with band energies (7 atoms, 32 k-points, with a search for the band edges over many further k-points): 7 s on 16 vCPUs (AMD EPYC).", "Together these used 4.7 vCPU-minutes."]}}